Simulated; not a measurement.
{"formula": "IrSb3", "space_group": "Im-3", "property": "relaxed structure and ground state", "method": {"name": "PBEsol", "program": "dft", "in_general": "The crystal is relaxed with density functional theory in a plane-wave PAW code, using PBEsol, a GGA functional, with spin. DFT starts from a learned potential's guess (PET-MAD or PET-OMat) where that lies near the starting structure, and from the starting structure too where the guess goes far. A few collinear magnetic orders are tried wherever a moment survives, and the relaxation keeps the starting symmetry unless such an order lowers it. All this is at 0 K, for perfectly ordered crystals, without zero-point energy, spin–orbit coupling, a Hubbard U or long-range dispersion forces."}, "structure": {"cell": {"a": 9.277}, "sites": [["Ir", "8c", 0.25, 0.25, 0.25], ["Sb", "24g", 0, 0.154, 0.34]], "relaxed_in": "PBEsol", "starting_structure": "a measured one from the Crystallography Open Database", "before_relaxation": {"space_group": "Im-3", "cell": {"a": 9.249}, "sites": [["Ir", "8c", 0.25, 0.25, 0.25], ["Sb", "24g", 0, 0.157, 0.343]]}}, "values": {"volume_Å3_per_atom": 24.95, "density_g_per_cm3": 9.28, "formation_energy_eV_per_atom": -0.337, "band_gap_eV": 0.17, "least_direct_gap_eV": 0.17, "magnetic_order": "none"}, "measured": ["Measured at an unlisted temperature: a = 9.249 Å (Kjekshus and Pedersen, Acta Crystallographica 14, 1065, 1961; COD 2310426). The relaxed volume is 0.9% larger. In the measured cell, the relaxed fractional coordinates put every atom within 0.04 Å of its measured place."], "notes_on_the_results": {"notes": ["Relaxed IrSb₃: space group Im-3, 16 atoms in the primitive cell, 24.95 Å³ per atom, 9.28 g/cm³", "Neighbours: Ir has 6 Sb at 2.62 Å [octahedron, angles 85 to 95°]. Sb has 2 Ir at 2.62 Å and 2 Sb at 2.86 and 2.97 Å.", "Formation energy: −0.337 eV per atom, from fcc Ir (space group Fm-3m) and rhombohedral Sb (space group R-3m).", "Magnetism: no moments survive from a start with parallel spins.", "Band gap (PBEsol): 0.17 eV, direct, at Γ."]}, "run_times": {"this_calculation": ["PBEsol single point, 5 runs (16 atoms): from 4 s (3×3×3 k-mesh, light settings) to 8 s (128 k-points) on 4 vCPUs (AMD EPYC), summing to 29 s.", "PBEsol relaxation (16 atoms, 4×4×4 k-mesh, 6 steps): 11 s on 4 vCPUs (AMD EPYC).", "PBEsol single point with band energies, 4 runs (16 atoms, 4×4×4 k-mesh): from 5 s (bands at 2 k-points) to 10 s (bands at 23 k-points) on 4 vCPUs (AMD EPYC), summing to 25 s.", "Together these used 4.3 vCPU-minutes."]}}